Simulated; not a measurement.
{"formula": "La5Ti4O15", "space_group": "P-3c1", "property": "surface energy and work function", "of": {"face": "(0 1 -1 1)", "termination": "LaO2, with O at 0.11 Å beneath it as cut"}, "method": {"name": "r²SCAN on a slab", "program": "dft"}, "notes": ["The cut parts a slightly buckled plane of atoms, and a face that ends in the whole plane can have very different values.", "The cut breaks 27.0 La–O (2.51 to 3.04 Å) and 8.0 Ti–O (1.88 to 2.05 Å) bonds per nm², for the two new faces together.", "The slab is bare and stoichiometric. A learned potential (PET-OMat) chose its cut and starting positions, from which r²SCAN relaxed it, with its middle held.", "The remaining notes are on the crystal's structure and ground state.", "A real form can lie above another if it is made at high pressure or temperature. DFT can also misrank two forms, as r²SCAN puts rutile above anatase, and hcp Co above bcc.", "Without a U, r²SCAN can turn an insulating oxide or halide with moments into a metal.", "r²SCAN can give a metal moments that are too large, or that the real one lacks, and can choose the wrong order."], "caution": "Some of these results are doubtful; see the notes after them.", "values": {"surface_energy_J_per_m2": null, "work_function_eV": null}, "structure": {"cell": {"a": 5.526, "c": 22.25}, "sites": [["La", "2b", 0, 0, 0], ["La", "4d", "1/3", "2/3", 0.1087], ["La", "4d", "1/3", "2/3", 0.2865], ["Ti", "4c", 0, 0, 0.1581], ["Ti", "4d", "1/3", "2/3", 0.4489], ["O", "6e", 0.5, 0, 0], ["O", "12g", 0.1271, 0.3446, 0.1968], ["O", "12g", 0.1303, 0.3276, 0.9003]], "relaxed_in": "r²SCAN", "starting_structure": "a measured one from the Crystallography Open Database", "slab": {"atoms": 144, "thickness_A": 14.0, "surface_cell": {"a": 5.53, "b": 22.93, "gamma": 96.9}}}, "ground_state": {"method": "r²SCAN", "program": "dft", "energy_above_hull_meV_per_atom": 36, "magnetic_order": "ferromagnetic", "kind_of_order_is_decided_in_this_method": false}, "notes_on_the_results": {"notes": ["More than 3.5 Å below the face, neighbouring atoms move 0.5 Å against each other as the slab relaxes, so it may no longer be a piece of this crystal. So its figures are unreliable, and none is given as a value.", "In r²SCAN+U (U = 1.4 eV on Ti) the crystal has a gap of 0.24 eV. Here it's relaxed and cut without the U, which our slabs keep only for closed shells, or for magnets with a clear gap. The slab's d or f electrons may still have settled in other orbitals than the crystal's, which isn't checked directly.", "The remaining notes are on the crystal's structure and ground state.", "Another structure of this formula, one built by analogy with a form of BaLa₄Ti₄O₁₅, in space group P-3c1 too but with its atoms arranged differently, lies 32 meV per atom below the crystal.", "The magnetic order is undecided, since the lowest states are too close to rank with confidence.", "The Ti ions lie on a symmetry axis and, by a rough count from the net moment, may have their d level partly filled, and no run started from a Jahn–Teller distortion that alternates from ion to ion. So r²SCAN could have missed a gap that needs such a distortion, or an order of the orbitals or charges.", "The ground state's Fermi level lies about 0.3 eV above a gap of about 3.1 eV, with 2 electrons between them for every 48 atoms. A functional without exact exchange, or a high symmetry, can spread out a carrier that the real crystal traps."], "on_the_method": {"known_error": "None applies, since it gives no value."}}, "run_times": {"this_property": ["The learned potential PET-OMat, first guess at the structure, which DFT may not use (48 atoms): 8 s on 4 vCPUs (AMD EPYC).", "The learned potential PET-OMat, screening and relaxations of candidate slabs, 6 runs: from 8 s (at most 96 atoms) to 17 min (at most 174 atoms, 8 faces) on 16 vCPUs (AMD EPYC), summing to 30 min.", "r²SCAN relaxation in a fixed cell (48 atoms, 49 k-points, spin-polarised, cell with vacuum, 8 steps): 77 s on 16 vCPUs (AMD EPYC).", "r²SCAN relaxation in a fixed cell, 3 runs (144 atoms, 14 k-points, spin-polarised, cell with vacuum): from 6.8 min (7 steps) to 14 min (8 steps) on 32 vCPUs (AMD EPYC), summing to 31 min.", "r²SCAN single point, 4 runs (48 atoms, spin-polarised): from 47 s (100 k-points, cell with vacuum) to 5.4 min (420 k-points) on 16 vCPUs (AMD EPYC), summing to 12 min.", "r²SCAN single point, 3 runs (144 atoms, 30 k-points, spin-polarised, cell with vacuum): 5.5 to 14 min each on 32 vCPUs (AMD EPYC), summing to 26 min.", "Together these used 42 vCPU-hours.", "These runs were for 4 cuts of its faces together."]}}